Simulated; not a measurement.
{"formula": "CsRbAl2F8", "space_group": "R-3", "property": "electric field gradients and quadrupole couplings", "method": {"name": "r²SCAN", "program": "dft", "known_error": "In our tests on 74 crystals, 83 quadrupole couplings of various elements lay typically 10% from the measured ones, and within 25% four times in five, though small ones can be far off."}, "notes": ["The gradients are for atoms at rest. Vzz is the tensor's principal value of largest size. A coupling is the size of eQVzz/h, for the isotope's tabulated quadrupole moment Q (Stone, IAEA, INDC(NDS)-0833, 2021). A site's number counts its element's sites in the structure's order.", "The remaining notes are on the crystal's structure and ground state.", "The gap of a halide in r²SCAN is typically 25 to 35% too narrow, by our tests."], "caution": "The crystal's structure or ground state is in some doubt; see the notes after the results.", "structure": {"cell": {"a": 6.381, "c": 19.664}, "sites": [["Cs", "3a", 0, 0, 0], ["Rb", "3b", 0, 0, 0.5], ["Al", "6c", 0, 0, 0.2598], ["F", "6c", 0, 0, 0.3454], ["F", "18f", 0.0342, 0.2652, 0.767]], "relaxed_in": "r²SCAN", "starting_structure": "a calculated one from the Alexandria database"}, "values": {"sites": {"Cs": {"Vzz_1e21_V_per_m2": -4.81, "asymmetry": 0.0, "isotope": "133Cs", "quadrupole_coupling_size_MHz": 0.399, "highest_NQR_line_MHz": 0.085}, "Rb": {"Vzz_1e21_V_per_m2": -0.41, "asymmetry": 0.0, "isotope": "87Rb", "quadrupole_coupling_size_MHz": 1.32, "highest_NQR_line_MHz": 0.662}, "Al": {"Vzz_1e21_V_per_m2": 0.23, "asymmetry": 0.0, "Vzz_axis": "along c (towards a neighbouring F)", "isotope": "27Al", "quadrupole_coupling_size_MHz": 0.831, "highest_NQR_line_MHz": 0.249}, "F1": {"Vzz_1e21_V_per_m2": 5.5, "asymmetry": 0.0}, "F2": {"Vzz_1e21_V_per_m2": 5.83, "asymmetry": 0.24}}}, "ground_state": {"method": "r²SCAN", "program": "dft", "energy_above_hull_meV_per_atom": 112, "magnetic_order": "none"}, "notes_on_the_results": {"notes": ["By Löwdin's projections, Al's p orbital along the axis of Vzz holds 0.33 electrons, and the two across it 0.35 each on average. These counts move charge from anions to cations, so they compare only between sites with like neighbours, and to about 0.03 electron. In our tests an imbalance of under 0.2 electron followed the gradient poorly.", "The remaining notes are on the crystal's structure and ground state.", "The crystal's relaxation moved far from the starting structure."]}, "run_times": {"this_property": ["r²SCAN single point with electric field gradients (12 atoms, 196 k-points): 4 s on 4 vCPUs (AMD EPYC).", "r²SCAN single point (12 atoms, 196 k-points): 6 s on 4 vCPUs (AMD EPYC).", "Together these used 40 vCPU-seconds."]}}